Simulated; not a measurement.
{"formula": "CeTi4S8", "space_group": "R-3m", "property": "band gap", "method": {"name": "HSE06, without phonons or spin–orbit coupling", "program": "dft", "known_error": "In our tests on 44 magnetic insulators of 3d metals, HSE06 missed the measured gap, mostly an edge of absorption, by 0.7 eV on average, and was usually too wide."}, "notes": ["Whether the gap is direct is judged in the zone of the magnetic cell, which is twice as large as the crystal's primitive cell and folds its bands.", "HSE06 can hold up moments and open a false gap in a compound that is really a metal, as many with one d electron or a mixed valence are.", "The remaining notes are on the crystal's structure and ground state.", "r²SCAN leaves the 4f electron of trivalent Ce at the Fermi level, which can make an insulator a metal. A partly filled 4f shell has several states in r²SCAN, and a calculation can end in one that is up to 0.1 eV per atom above the lowest.", "Without a U, r²SCAN can turn an insulating sulfide or selenide with moments into a metal, as r²SCAN did GaV₄S₈ in our tests, though most such metals had no gap in HSE06 either.", "r²SCAN can give a metal moments that are too large, or that the real one lacks, and can choose the wrong order."], "caution": "Some of these results are doubtful; see the notes after them.", "values": {"band_gap_eV": 0.22, "gap_type": "indirect", "least_direct_gap_eV": 0.6}, "structure": {"cell": {"a": 6.918, "c": 19.936}, "sites": [["Ce", "3a", 0, 0, 0], ["Ti", "3b", 0, 0, 0.5], ["Ti", "9d", 0.5, 0, 0.5], ["S", "6c", 0, 0, 0.2362], ["S", "18h", 0.1632, 0.8368, 0.572]], "relaxed_in": "r²SCAN", "starting_structure": "a calculated one from the Alexandria database"}, "ground_state": {"method": "r²SCAN", "program": "dft", "energy_above_hull_meV_per_atom": 9, "band_gap_eV": 0.0, "magnetic_order": "antiferromagnetic"}, "notes_on_the_results": {"notes": ["HSE06's state is the lower of two that were found with the d or f orbitals filled differently, by 15 meV per atom.", "The remaining notes are on the crystal's structure and ground state.", "Relaxing the crystal in its magnetic order failed or led to another order, so its structure is not its own minimum."]}, "run_times": {"this_property": ["HSE06 single point with band energies, 4 runs (26 atoms, 30 k-points, spin-polarised): from 24 min to 56 min (both of those: bands at 10 k-points) on 32 vCPUs (Intel Xeon), summing to 2.3 h.", "PBEsol+U single point, 2 runs (26 atoms, 9 k-points, spin-polarised): 59 s to 12 min each on 4 vCPUs (Intel Xeon).", "PBEsol+U search for the lowest filling of the orbitals (26 atoms, 9 k-points, spin-polarised, light settings): 13 min on 4 vCPUs (Intel Xeon).", "Together these used 76 vCPU-hours."]}}